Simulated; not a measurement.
{"fragment": "O3", "formula": "O3", "face": "Rh(100)", "about": "Part of a network of reactions for the thermal atomic layer deposition of Rh on itself. The slab was cut from the crystal at rev-vdW-DF2's lattice (a = 3.811 Å), and is 7.6 Å thick, with its lowest 60% of atoms held. In rev-vdW-DF2 its surface energy is 14% above that of the lowest face that was tried, (111). In rev-vdW-DF2's tests of this slab with Cl, CO and an adatom, a finer k-mesh than the energies' moved an energy of adsorption by up to 0.01 eV (0.6%), a wider cell (where the site was the same) by 0.007 eV (0.4%), and more held layers by 0.02 eV (1.1%), where the percentages are of those energies' mean size.", "method": "Plane-wave PAW DFT. rev-vdW-DF2 made the structures and vibrations, from starts that learned potentials proposed, and r²SCAN+rVV10, optB88-vdW and RPBE are single points on those structures. optB88-vdW is close kin to rev-vdW-DF2, so their agreement shows little, and RPBE has no dispersion, so it binds large fragments too weakly. A star marks what is adsorbed. Each fragment is alone in its cell on a clean face, where a film that grows is crowded and rough. Energies are electronic, with no zero-point energy unless they say so. The slab is Rh80, with its lowest 48 atoms held, in a cell of 1.16 nm² by 22.5 Å, with a dipole correction. Its k-mesh is 2×2 shifted for structures and 3×3 for energies, which are extrapolated from a Gaussian smearing of 0.2 eV. Each energy had a search for lower electronic states. rev-vdW-DF2's also tested for a magnet, and the other methods have spin only where it found one. Free molecules and solids were relaxed in rev-vdW-DF2 too, in cells and meshes of their own, and each method has one cutoff for them and the slab. Atoms count as bonded within 1.22 times the sum of their covalent radii plus 0.1 Å, and hollows of different stacking aren't told apart. Wavenumbers are with the slab held still, so by the reduced mass the stretch of a bond to one of its atoms is too low, by up to about half where that atom is much the lighter.", "search": "The learned potential PET-MAD relaxed 112 starts, which were made by bringing the free molecule down onto the face, and as that could put its centre on the slab, 48 more that were docked. It then tried 64 changes to the lowest. Another learned potential relaxed 144 more starts. DFT relaxed 2 of the proposed structures.", "known_errors": ["Against 9 binding energies of H, O and small molecules on Ru, Rh and Ir, derived from measurements, the mean absolute error was 0.33 eV (29% of the mean size) in rev-vdW-DF2, 0.49 (43%) in r²SCAN+rVV10, 0.33 (29%) in optB88-vdW and 0.29 (25%) in RPBE. In rev-vdW-DF2, all of them were too strong. RPBE's error is mostly that of NH₃ and two alkanes, which it binds too weakly or not at all. In rev-vdW-DF2, 7 differences between them of over 0.2 eV (0.61 on average) were 25% off, and 100% had the right sign. So rev-vdW-DF2 missed our pass mark (0.2 eV and 25%, with differences under 50% off and 85% right in sign). Trends between faces are barely tested. No measured case had a halogen, a precursor or a large ligand, or was on Mo or a compound.", "A random 75 early fragments were searched again, about three times as hard and from another seed. In rev-vdW-DF2 that found a state over 0.1 eV lower (3% of a mean formation energy) in 6 of them, by at most 0.8 eV. The larger ones among them had had about 50 to 65 starts on PET-MAD, where later ones have 112."], "first_starts_that_became_something_else_on_PET-MAD": {"3 O*": 62, "O2* + O*": 49}, "in_rev-vdW-DF2": {"bonded": "O to 2 Rh (×2)", "bonds_to_the_slab_Å": {"O1–Rh(s)": [2.01, 2.15], "O3–Rh(s)": [2.01, 2.15]}, "own_bonds_Å": {"O1–O2": 1.48, "O2–O3": 1.48}, "bader_charge_e": -0.93, "bader_charges_e": {"O1": -0.44, "O2": -0.06, "O3": -0.44}, "work_function_eV": {"clean": 5.37, "with_it": 5.58}, "d_band_centre_of_the_bonded_atoms_when_clean_eV": -1.69, "largest_move_of_a_slab_atom_Å": 0.2, "wavenumbers_cm-1": "374i 112 139 239 271 404 411 547 641", "structure_Å": "O1 0.00 0.00 1.62; O2 0.32 1.30 2.25; O3 1.62 1.62 1.62; Rh(s) 1.58 0.04 0.17; Rh(s) -1.29 0.13 0.08; Rh(s) 1.49 2.91 0.08"}, "doubts": ["Some of these results are doubtful; see the notes after them."], "notes_on_the_results": {"doubts": ["It has an imaginary mode, of 374i cm⁻¹, so a lower structure may lie near.", "In DFT 1 of its 2 starts didn't stay whole, and the lowest of those became O2* + O*, so this minimum may be a high and short-lived one, whose energy is no guide to how strongly the face binds it."]}, "run_times": ["a search for a fragment's poses with the learned potential PET-MAD (83 atoms): 1,137 s on 16 vCPUs (AMD EPYC).", "relaxations with a learned potential, and not DFT (83 atoms): 33 s on one shared H100.", "rev-vdW-DF2 relaxation of a slab, 4 runs (80 to 83 atoms): 67 to 575 s each on 16 vCPUs (Intel Xeon).", "rev-vdW-DF2 single point on a slab, with a search for lower electronic states, 3 runs (80 to 83 atoms): 26 to 531 s each on 16 vCPUs (AMD EPYC).", "r²SCAN+rVV10 single point on a slab, with a search for lower electronic states, 2 runs (80 to 83 atoms): 220 to 309 s each on 16 vCPUs (AMD EPYC, Intel Xeon).", "optB88-vdW single point on a slab, with a search for lower electronic states, 2 runs (80 to 83 atoms): 76 to 98 s each on 16 vCPUs (Intel Xeon).", "RPBE single point on a slab, with a search for lower electronic states, 2 runs (80 to 83 atoms): 41 to 64 s each on 16 vCPUs (Intel Xeon).", "rev-vdW-DF2 force constants of an adsorbate by finite differences in the DFT code (83 atoms): 565 s on 16 vCPUs (AMD EPYC)."]}